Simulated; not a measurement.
{"formula": "La2Si4CN6", "space_group": "Pnma", "property": "refractive index and optical absorption", "method": {"name": "r²SCAN by independent particles, moved to HSE06's gap, without excitons, local fields, phonons or spin–orbit coupling", "program": "dft", "known_error": "In our tests on 54 crystals with direct gaps over 1.2 eV, it missed the refractive index measured below the gap by 3% on average, while Abbe numbers were about a quarter too high, and absorption near the edge was often only half the measured."}, "notes": ["r²SCAN misplaces the f levels of La, so the transitions from or to them are unreliable.", "The onsets share the error of HSE06's gap. In our tests on 150 semiconductors to which it gave 1 to 4 eV, HSE06 missed the measured gap by 0.3 eV on average, and was up to about 1 eV too narrow in ionic ones.", "The remaining notes are on the crystal's structure and ground state.", "The gap in r²SCAN is typically 20 to 30% too narrow, by our tests."], "values": {"refractive_index_at_long_wavelengths": 2.32, "electronic_permittivity": 5.37, "refractive_index_at_589_nm": 2.39, "refractive_index_at_589_nm_by_polarisation": {"along a": 2.37, "along b": 2.38, "along c": 2.43}, "birefringence_at_long_wavelengths": 0.049, "birefringence_at_589_nm": 0.056, "abbe_number": 24, "onset_of_direct_absorption_at_1_per_μm_eV": 3.65, "onset_above_band_gap_eV": 0.28, "onset_of_direct_absorption_at_10_per_μm_eV": 4.47, "direct_absorption_at_589_nm_per_μm": 0, "efficiency_of_an_ideal_solar_cell_0.5_μm_thick_by_direct_absorption_percent": 0.6}, "structure": {"cell": {"a": 10.179, "b": 6.014, "c": 10.551}, "sites": [["La", "4c", 0.05, 0.25, 0.1047], ["La", "4c", 0.4089, 0.25, 0.0612], ["Si", "4c", 0.0172, 0.25, 0.7399], ["Si", "4c", 0.2972, 0.25, 0.5758], ["Si", "8d", 0.2275, 0.0037, 0.3305], ["C", "4c", 0.2047, 0.25, 0.7369], ["N", "4c", 0.2693, 0.25, 0.2545], ["N", "4c", 0.4648, 0.25, 0.6069], ["N", "8d", 0.0548, 0.5206, 0.3335], ["N", "8d", 0.2225, 0.51, 0.9871]], "relaxed_in": "r²SCAN", "starting_structure": "a calculated one from the Materials Project"}, "ground_state": {"method": "r²SCAN", "program": "dft", "energy_above_hull_meV_per_atom": 0, "magnetic_order": "none"}, "notes_on_the_results": {"notes": ["Every transition is moved up by 0.64 eV, which makes the least direct gap 3.37 eV, as in HSE06. That is also its band gap.", "The transition across r²SCAN's least direct gap, at Γ, is forbidden or nearly so: its Kane energy 2|p|²/m is under 0.01 eV. The first transition at that point whose mean Kane energy is 1 eV or more lies 0.69 eV higher.", "Some polarisation reaches 1 per μm at 3.59 eV, and at 3.88 eV all of them do, a spread of 0.29 eV. By axis, it is first reached at 3.79 eV along a, 3.59 eV along b and 3.88 eV along c.", "Up to 10 eV, the mean ε₂, smoothed, has peaks of 6.3 at 6.9 eV and 7.5 at 8.9 eV."]}, "run_times": {"this_property": ["HSE06 single point (52 atoms, 16 k-points): 21 s on 32 vCPUs (AMD EPYC).", "r²SCAN single point with independent-particle optics, 2 runs (52 atoms, 24 k-points): 24 s (1 k-point for the optics, 174 empty bands) and 9.3 min (240 empty bands) on 16 vCPUs (AMD EPYC).", "Together these used 2.8 vCPU-hours."]}}